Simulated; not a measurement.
{"step": "Rh(CH3C(O)CHC(CH2)O)(acac)2* → Rh(acac)2* + CH3C(O)CHC(CH2)O*", "abbreviations": {"acac": "acetylacetonate, C5H7O2"}, "face": "Rh(211)", "about": "Part of a network of reactions for the thermal atomic layer deposition of Rh on itself. The slab was cut from the crystal at rev-vdW-DF2's lattice (a = 3.811 Å), and is 8.4 Å thick, with its lowest 50% of atoms held. It has (111) terraces three atoms wide, between (100) steps. In rev-vdW-DF2's tests of this slab with Cl, CO and an adatom, a finer k-mesh than the energies' moved an energy of adsorption by up to 0.02 eV (1.3%), a wider cell (where the site was the same) by 0.006 eV (0.4%), and more held layers by 0.03 eV (1.7%), where the percentages are of those energies' mean size. The clean slab has no moment in rev-vdW-DF2, but r²SCAN+rVV10 has a magnetic state that is 2 meV an atom lower, which isn't used.", "method": "Plane-wave PAW DFT in our DFT code. rev-vdW-DF2 made the structures and vibrations, from starts that learned potentials proposed, and r²SCAN+rVV10, optB88-vdW and RPBE are single points on those structures. optB88-vdW is close kin to rev-vdW-DF2, so their agreement shows little, and RPBE has no dispersion, so it binds large fragments too weakly. A star marks what is adsorbed. Each fragment is alone in its cell on a clean face, where a film that grows is crowded and rough. Energies are electronic, with no zero-point energy unless they say so. The slab is Rh120, with its lowest 60 atoms held, in a cell of 1.78 nm² by 27.5 Å, with a dipole correction. Its k-mesh is 2×2 shifted for structures and 2×2 shifted for energies, which are extrapolated from a Gaussian smearing of 0.2 eV. Each energy had a search for lower electronic states. rev-vdW-DF2's also tested for a magnet, and the other methods have spin only where it found one. Wavenumbers are with the slab held still, so by the reduced mass the stretch of a bond to one of its atoms is too low, by up to about half where that atom is much the lighter. Reactants and products are each at their lowest found, and apart, from runs that aren't among those timed here. Atoms count as bonded within 1.22 times the sum of their covalent radii plus 0.1 Å, and hollows of different stacking aren't told apart.", "search": "The learned potential PET-MAD began 32 scans, and refined the lowest, which it also tried at 24 other places. Another learned potential climbed from 32 copies of the lowest tops. DFT tried 2 of the lowest paths, and a lower one may exist. Moves between sites and conformers are taken to be faster than the step. One calculator jumped between all these structures, which is the likely cause of any warning on its trajectory's energy.", "known_errors": ["Against 15 barriers of small molecules on Ru, Rh, Ir and NiAl, derived from measurements (three are those of functionals that match molecular beams, one of them RPBE), the mean absolute error was 0.41 eV (46% of the mean size) in rev-vdW-DF2, 0.50 (55%) in r²SCAN+rVV10, 0.35 (39%) in optB88-vdW and 0.16 (18%) in RPBE. On average rev-vdW-DF2 put the 7 from the gas 0.56 eV (77%) too low, the 5 splittings on the surface 0.29 eV (31%) too low and the 3 recombinations 0.28 eV (22%) too high. In rev-vdW-DF2, 29 differences between them of over 0.2 eV (0.87 on average) were 58% off, and 86% had the right sign. So rev-vdW-DF2 missed our pass mark (0.2 eV and 25%, with differences under 50% off and 85% right in sign). RPBE met it. Trends between faces are barely tested. No measured case had a halogen, a precursor or a large ligand, or was on Mo or a silicide.", "In all 26 whole reactions that were checked against tabulated enthalpies (of metal halides, carbonyls and RuO₄), all four methods put the way from the gaseous precursor to the film too far uphill, by a mean 1.6 to 1.9 eV a molecule (47% to 57% of the mean size). Their spread doesn't show this error, and how it's shared among the steps is unknown.", "A random 162 steps were searched again on PET-MAD alone, about three times as hard and from another seed. In rev-vdW-DF2 its top was over 0.1 eV lower (about 14% of a typical barrier) in 24, and that much higher in 11. Only 10 of the lower ones were converged saddles that lead to the products, and those were at most 0.5 eV lower.", "As a test of the program alone, VASP made r²SCAN+rVV10 single points on the same structures for 1099 steps of smaller fragments without spin. Its barriers differed from our DFT code's by a mean 0.004 eV (0.6% of their mean size), and by at most 0.03."], "outcome": "The top is a saddle that was converged on DFT's forces, with a negative curvature along its mode. DFT relaxations from its two sides gave the structures before and after it. Those could stop at 0.05 eV/Å, so either may be a shelf and no true minimum.", "top_above_the_reactants_eV": {"rev-vdW-DF2": 0.84, "r²SCAN+rVV10": 1.09, "optB88-vdW": 0.81, "RPBE": 0.36, "range": "0.73 eV, 94% of their mean size (0.28 eV without RPBE)"}, "reaction_energy_eV": {"rev-vdW-DF2": -0.88, "r²SCAN+rVV10": -0.84, "optB88-vdW": -0.67, "RPBE": -1.24, "range": "0.57 eV, 63% of their mean size (0.21 eV without RPBE)", "signs": "agree"}, "rates": {"about": "By transition-state theory, at kT/h over the highest in free energy of the top and the two sides, with no tunnelling, diffusion or count of equivalent paths. Where two fragments meet, a constant is per site, and is to be multiplied by both coverages. The adsorbate's atoms vibrate harmonically on a rigid slab, with imaginary modes and those under 50 cm⁻¹ raised to that, which understates the entropy of what is loosely bound.", "°C": [200, 300, 400], "forward": {"rev-vdW-DF2_zero_point_change_to_the_top_eV": -0.1, "rev-vdW-DF2_prefactor_over_the_top_at_300_°C_per_s": "3.2e+14", "log10_rate_constant_per_s": {"rev-vdW-DF2": [6.5, 8.0, 9.0], "r²SCAN+rVV10": [3.7, 5.7, 7.1], "optB88-vdW": [6.7, 8.2, 9.2], "RPBE": [11.6, 12.2, 12.6], "range": [7.9, 6.5, 5.5], "range_without_RPBE": [3.0, 2.5, 2.1]}}, "backward": {"rev-vdW-DF2_zero_point_change_to_the_top_eV": -0.04, "rev-vdW-DF2_prefactor_over_the_top_at_300_°C_per_s": "7.7e+13", "log10_rate_constant_per_s": {"rev-vdW-DF2": [-4.1, -0.9, 1.4], "r²SCAN+rVV10": [-6.3, -2.8, -0.2], "optB88-vdW": [-1.5, 1.2, 3.1], "RPBE": [-2.7, 0.2, 2.3], "range": [4.8, 4.0, 3.3], "range_without_RPBE": [4.8, 4.0, 3.3]}}}, "in_rev-vdW-DF2": {"apart": {"Rh(CH3C(O)CHC(CH2)O)(acac)2*": "Rh to 2 Rh; C to 1 Rh (×7); O to 1 Rh (×3)", "Rh(acac)2*": "Rh to 5 Rh; C to 1 Rh (×4); O to 1 Rh (×2)", "CH3C(O)CHC(CH2)O*": "C to 1 Rh (×4); O to 1 Rh (×2)"}, "along_the_path": {"before": {"eV_against_the_top_on_the_structures_mesh": -0.82, "parting_Rh1–O6_Å": 1.99, "bonded": "Rh to 2 Rh; C to 1 Rh (×7); O to 1 Rh (×3)"}, "top": {"eV_against_the_top_on_the_structures_mesh": 0.0, "parting_Rh1–O6_Å": 2.71, "bonded": "Rh to 3 Rh; C to 1 Rh (×6); O to 1 Rh (×3)"}, "after": {"eV_against_the_top_on_the_structures_mesh": -0.27, "parting_Rh1–O6_Å": 4.58, "bonded": "Rh to 3 Rh; C to 1 Rh (×6); O to 1 Rh (×3)"}}, "at_the_top": {"bonds_to_the_slab_Å": {"Rh1–Rh(s)": [2.45, 2.6, 2.62], "C2–Rh(s)": [2.13], "C5–Rh(s)": [2.27], "C7–Rh(s)": [2.13], "O14–Rh(s)": [2.11], "C21–Rh(s)": [2.19], "O28–Rh(s)": [2.07], "C33–Rh(s)": [2.3], "O34–Rh(s)": [2.02], "C35–Rh(s)": [2.17]}, "own_bonds_Å": {"C2–C5": 1.5, "C5–O6": 1.26, "C5–C7": 1.5, "C7–C9": 1.44, "C9–C10": 1.5, "C9–O14": 1.27, "C15–C19": 1.5, "Rh1–O20": 2.14, "C19–O20": 1.26, "C19–C21": 1.48, "C21–C23": 1.45, "C23–C24": 1.5, "C23–O28": 1.26, "C29–C33": 1.51, "C33–O34": 1.32, "C33–C35": 1.45, "C35–C37": 1.46, "C37–C38": 1.5, "Rh1–O42": 2.13, "C37–O42": 1.27}, "bader_charge_e": -1.0, "bader_charges_e": {"Rh1": 0.57, "C2": -0.15, "C5": 0.81, "O6": -1.1, "C7": -0.14, "C9": 0.81, "C10": -0.01, "O14": -1.08, "C15": -0.01, "C19": 0.83, "O20": -1.09, "C21": -0.14, "C23": 0.82, "C24": 0.01, "O28": -1.07, "C29": 0.01, "C33": 0.61, "O34": -1.03, "C35": -0.13, "C37": 0.83, "C38": -0.0, "O42": -1.08}, "work_function_eV": {"clean": 5.14, "with_it": 4.45}, "d_band_centre_of_the_bonded_atoms_when_clean_eV": -1.66, "largest_move_of_a_slab_atom_Å": 0.14, "wavenumbers_cm-1": "62i 50 54 58 66 69 73 77 82 90 93 101 102 111 123 132 138 143 152 156 157 167 174 195 196 203 234 235 243 251 284 290 299 324 339 371 378 393 399 428 443 492 502 510 526 548 562 571 582 592 600 613 633 637 790 812 817 866 886 893 898 903 908 933 965 968 983 983 986 988 992 993 996 999 1001 1112 1139 1152 1177 1185 1248 1289 1305 1318 1321 1328 1333 1340 1342 1367 1368 1375 1381 1387 1390 1400 1409 1410 1417 1420 1428 1439 1464 1469 1470 1497 2808 2817 2836 2910 2935 2944 2966 2973 2991 2992 3008 3016 3019 3030 3032 3036 3048 3050 3059 3059", "structure_Å": "Rh1 0.00 0.00 1.44; C2 1.05 4.68 2.12; H3 1.80 5.39 2.53; H4 0.05 4.86 2.52; C5 1.47 3.25 2.22; O6 0.71 2.33 2.63; C7 2.90 3.03 1.82; H8 3.51 3.94 1.84; C9 3.63 1.82 2.12; C10 5.01 1.92 2.67; H11 5.16 1.11 3.41; H12 5.73 1.74 1.84; H13 5.23 2.90 3.12; O14 3.18 0.65 1.91; C15 -2.22 2.70 2.21; H16 -1.47 2.86 1.41; H17 -1.66 2.78 3.15; H18 -3.00 3.46 2.14; C19 -2.78 1.31 2.09; O20 -2.04 0.29 2.03; C21 -4.24 1.19 2.21; H22 -4.68 2.06 2.72; C23 -4.81 -0.07 2.64; C24 -5.70 -0.13 3.85; H25 -6.54 -0.82 3.68; H26 -5.10 -0.54 4.68; H27 -6.06 0.86 4.14; O28 -4.54 -1.18 2.08; C29 4.90 -2.81 2.39; H30 4.98 -1.73 2.24; H31 5.64 -3.32 1.76; H32 5.14 -3.04 3.45; C33 3.51 -3.32 2.09; O34 3.37 -4.63 2.04; C35 2.40 -2.40 2.23; H36 2.68 -1.37 2.50; C37 1.01 -2.69 2.54; C38 0.50 -4.08 2.74; H39 -0.47 -4.04 3.24; H40 1.22 -4.71 3.28; H41 0.35 -4.56 1.75; O42 0.18 -1.74 2.66; Rh(s) 0.34 -1.54 -0.66; Rh(s) -0.15 1.09 -0.75; Rh(s) 2.21 0.19 0.10; Rh(s) 1.09 5.38 0.11; Rh(s) 1.80 2.82 0.01; Rh(s) -4.75 1.48 0.09; Rh(s) -4.21 -1.19 0.04; Rh(s) 2.76 -2.47 0.09; Rh(s) 3.30 -5.10 0.07"}}, "notes": ["Whatever has over nine atoms other than H is in a wider cell than the rest. Each energy is taken against its own cell's clean slab."], "run_times": ["a search for a fragment's poses with the learned potential PET-MAD (162 atoms): 2,242 s on 16 vCPUs (AMD EPYC).", "a search for a step's saddles with the learned potential PET-MAD (162 atoms): 5,135 s on 16 vCPUs (Intel Xeon).", "rev-vdW-DF2 search for a saddle and its ends in our DFT code, with the learned potential PET-MAD choosing the steps (162 atoms): 6,241 s on 16 vCPUs (AMD EPYC).", "rev-vdW-DF2 relaxation of a slab in our DFT code (120 atoms): 124 s on 16 vCPUs (AMD EPYC).", "rev-vdW-DF2 single point on a slab in our DFT code, with a search for lower electronic states, 3 runs (120 to 162 atoms): 92 to 778 s each on 16 vCPUs (AMD EPYC).", "r²SCAN+rVV10 single point on a slab in our DFT code, with a search for lower electronic states, 2 runs (120 to 162 atoms): 231 to 320 s each on 16 vCPUs (AMD EPYC).", "optB88-vdW single point on a slab in our DFT code, with a search for lower electronic states, 2 runs (120 to 162 atoms): 119 to 150 s each on 16 vCPUs (AMD EPYC, Intel Xeon).", "RPBE single point on a slab in our DFT code, with a search for lower electronic states, 2 runs (120 to 162 atoms): 76 to 116 s each on 16 vCPUs (AMD EPYC).", "searches for saddles and their ends with a learned potential, and not DFT (162 atoms): 48 s on one shared H100.", "rev-vdW-DF2 force constants of an adsorbate by finite differences in our DFT code, 7 runs (162 atoms): 2,075 to 4,907 s each on 16 vCPUs (AMD EPYC, Intel Xeon)."]}